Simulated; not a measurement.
{"title": "The resistivity that dilute P adds to RuAl", "method": "Plane-wave PAW DFT in our DFT code, at 570 eV with a Fermi–Dirac smearing of 0.1 eV. In a small cell of 64 sites, r²SCAN relaxed each defect from one or more shaken starts with no symmetry, and the lowest end was searched for lower electronic and magnetic states in each functional but LAK, which is run without spin, and only where r²SCAN finds no moment. A moment that gains under 0.01 eV is dropped. That form, and up to two within 0.2 eV of it, were then relaxed with their symmetry held in a large cell of 216 sites at the crystal's own lattice, which chose between them. The resistivity is that of a lone defect in the infinite metal, to all orders in the large cell's self-consistent potential (on 3×3×3 k-points), and is averaged over its equivalent sites and orientations. One at.% is one defect for each 100 of the crystal's atoms. At the Ru site, a separate search in that small cell began with the guest in holes beside the empty site, or in the place of an unlike neighbour that had moved onto it. A few of its lowest new ends were further starts, and were ranked in the large cell too. One is taken if it's lower by about 0.02 eV or more. At the Ru site, a lower form of another sort, with the guest well off that site or a host atom off its own, is given separately, as a pair. Its gain is from the final runs, while the energies of the next lowest ends are the relaxations', so the two can differ. PBEsol, RPBE and LAK take the same structure, scaled to their own volume of the crystal. It's the cold, dilute limit, with no phonons, clusters or Kondo effect, and with no spin–orbit coupling unless that is named.", "our tests": "In our r²SCAN tests on about ten symmetric defects in six good metals, a denser mesh or a smearing of 0.04 eV changed the resistivity by at most 2%, and a cell of half the size by at most 4% (or 5% for one very weak scatterer). On 28 impurities' places, about twice as many fresh starts of the same kinds found nothing lower by more than about 0.01 eV, but other kinds of start often did. The functionals' spread is no bound on the error. Every guest between the sites also had a separate search, which began with it in a host atom's place. That found a lower form for about one in twelve, all in compounds, and their records give that form or tell of it. About half of all the guests between the sites also had a wider search in VASP, which led to a form lower than ours for about 4% of them, so some of the rest probably have one too. Where H, B, C, N, O, F, P, S, Cl or Ar stands for a host atom, it was also searched from farther off that site. That found a lower form or pair at about one site in five, as their records say. Other guests had that search only in a few roomy hosts. About 600 of the searched sites also had a wider search in VASP, which led to a still lower form or pair at about 4% of them, so some of the rest probably have one too.", "lab check": "This method passed its lab check on elemental metals. The main method differed from the measured residual resistivities of 67 solutes and vacancies, in 12 elemental metals, by 30% on average, where our limit for passing is 35%. The 6 vacancies were off by a factor of 1.6 on average (5 too high), and the 12 solutes in cobalt by a factor of 1.6 on average (11 too low). The worst was a magnetic solute, too low by a factor of 4.9 in r²SCAN, but within a quarter in three other functionals. The main method differed from 6 less certain values, among them Ru's only two, by a factor of 2.3 on average. We found no measurement for Rh, Ir or a compound.", "host": {"formula": "RuAl", "structure": "CsCl type", "space group": "Pm-3m (221)", "a, b and c in r²SCAN, Å": [2.984, 2.984, 2.984]}, "defects": [{"defect": "P between the sites", "the added resistivity in the dilute limit, in µΩ·cm per at.%, as a mean over directions": {"r²SCAN": 4.07, "PBEsol": 4.0, "RPBE": 4.12, "LAK": 4.26}, "the methods' range, as % of their mean": 6, "that resistivity from the small cell, in r²SCAN": {"relaxed": 4.25}, "the relaxed defect, in r²SCAN": {"nearest atoms' distances from it, Å (and those of their sites in the perfect crystal)": ["2 Al at 2.16 (1.49)", "4 Ru at 2.16 (2.11)"], "largest move of a host atom, Å": 0.67, "swelling of the crystal at a fixed number of sites, Å³, from the stress": 21.7, "Bader charge, e": -0.88, "host atoms' median Bader charges, e": {"Ru": -2.12, "Al": 2.12}}, "search": {"starts": 4, "of which ended in this form": 4}, "doubts": ["Some of these results are doubtful; see the notes after them."], "notes_on_the_results": {"doubts": ["A host atom has moved 0.67 Å from its site, so the name says only how the defect began, and the method is less reliable for it.", "Its r²SCAN energy of formation is about 0.3 eV lower than in the small cell, and so may not have converged."]}}, {"defect": "P on the Ru site", "the added resistivity in the dilute limit, in µΩ·cm per at.%, as a mean over directions": {"r²SCAN": 9.59, "PBEsol": 9.84, "RPBE": 9.99, "LAK": 9.38}, "the methods' range, as % of their mean": 6, "that resistivity from the small cell, in r²SCAN": {"relaxed": 9.94, "with the host's atoms left on their sites": 10.0}, "the relaxed defect, in r²SCAN": {"nearest atoms' distances from it, Å (and those of their sites in the perfect crystal)": ["1 Al at 2.49 (2.25)", "3 Al at 2.64 (2.49)", "3 Ru at 2.65 (2.80)", "3 Al at 2.80 (2.71)", "1 Al at 2.97 (2.92)"], "largest move of a host atom, Å": 0.24, "distance from the site's middle, Å": 0.34, "swelling of the crystal at a fixed number of sites, Å³, from the stress": 2.2, "Bader charge, e": -1.22, "host atoms' median Bader charges, e": {"Ru": -2.12, "Al": 2.12}}, "search": {"starts": 2, "of which ended in this form": 2}, "notes_on_the_results": {"doubts": ["In r²SCAN it's only metastable, since the same atoms are 1.38 eV lower as a pair: P on one of Al's sites, near Al on the Ru site."]}}, {"defect": "P on the Al site", "the added resistivity in the dilute limit, in µΩ·cm per at.%, as a mean over directions": {"r²SCAN": 1.8, "PBEsol": 1.69, "RPBE": 1.75, "LAK": 2.02}, "the methods' range, as % of their mean": 18, "that resistivity from the small cell, in r²SCAN": {"relaxed": 1.9, "with the host's atoms left on their sites": 0.526}, "the relaxed defect, in r²SCAN": {"nearest atoms' distances from it, Å (and those of their sites in the perfect crystal)": ["8 Ru at 2.48 (2.58)", "6 Al at 3.07 (2.98)"], "largest move of a host atom, Å": 0.1, "swelling of the crystal at a fixed number of sites, Å³, from the stress": -3.2, "Bader charge, e": -0.27, "host atoms' median Bader charges, e": {"Ru": -2.12, "Al": 2.12}}, "search": {"starts": 2, "of which ended in this form": 2}}], "lower pairs": [{"defect": "P on one of Al's sites, near Al on the Ru site", "the added resistivity in the dilute limit, in µΩ·cm per at.%, as a mean over directions": {"r²SCAN": 9.43, "PBEsol": 9.41, "RPBE": 9.54, "LAK": 9.49}, "the methods' range, as % of their mean": 1, "its energy less that of P on the Ru site, which has the same atoms, eV": {"r²SCAN": -1.38, "PBEsol": -1.33, "RPBE": -1.18}, "that resistivity from the small cell, in r²SCAN": {"relaxed": 9.02}, "the relaxed defect, in r²SCAN": {"nearest atoms' distances from it, Å (and those of their sites in the perfect crystal)": ["1 Ru at 2.32 (2.34)", "3 Ru at 2.43 (2.51)", "3 Ru at 2.49 (2.67)", "1 Al at 2.80 (0.24)"], "largest move of a host atom, Å": 2.56, "distance from the site's middle, Å": 2.82, "its distance from the nearest site, which is Al's, Å": 0.24, "host atoms that moved over 1 Å": ["Al by 2.56 Å, to 0.03 Å from the nearest site, which is Ru's"], "swelling of the crystal at a fixed number of sites, Å³, from the stress": 0.3, "Bader charge, e": -0.35, "host atoms' median Bader charges, e": {"Ru": -2.12, "Al": 2.12}}, "search": {"starts": 3, "of which ended in this form": 1, "next lowest ends, in r²SCAN": [{"eV higher, in the large cell": 1.35, "nearest atoms": {"Al": 8, "Ru": 3}, "shortest distance, Å": 2.49}]}, "doubts": ["Some of these results are doubtful; see the notes after them."], "notes_on_the_results": {"doubts": ["Its r²SCAN energy of formation is about 0.3 eV lower than in the small cell, and so may not have converged."]}}], "where it sits": {"about": "Each place's energy over the lowest one's, in eV, with any host atom that it replaces returned to the crystal. Vibrations are left out, and this doesn't say how much dissolves. Those of the lower pairs that have a displaced host atom are left out of all this, and can be the lowest near a bound. The energies depend on the host's chemical potentials, and are given at the two outer bounds, where one of its own point defects costs nothing. A compound that forms a second phase first can stop an eV or more short of either. A functional is left out if those defects lack it, or if in it they would form by themselves. A place that is lowest at both bounds is lowest at any composition, and otherwise these don't settle it.", "at the bound that is rich in Ru": {"between the sites": {"r²SCAN": 4.49, "PBEsol": 4.79, "RPBE": 4.21}, "on the Ru site": {"r²SCAN": 3.14, "PBEsol": 3.51, "RPBE": 3.12}, "on the Al site": {"r²SCAN": 0.0, "PBEsol": 0.0, "RPBE": 0.0}}, "at the bound that is rich in Al": {"between the sites": {"r²SCAN": 3.54, "PBEsol": 3.65, "RPBE": 3.17}, "on the Ru site": {"r²SCAN": 1.24, "PBEsol": 1.24, "RPBE": 1.04}, "on the Al site": {"r²SCAN": 0.0, "PBEsol": 0.0, "RPBE": 0.0}}, "halfway between those": {"between the sites": {"r²SCAN": 4.01, "PBEsol": 4.22, "RPBE": 3.69}, "on the Ru site": {"r²SCAN": 2.19, "PBEsol": 2.37, "RPBE": 2.08}, "on the Al site": {"r²SCAN": 0.0, "PBEsol": 0.0, "RPBE": 0.0}}}, "series": ["The resistivity of P between the sites in conductors for wiring", "The resistivity of foreign atoms between the sites of RuAl", "The resistivity of P in place of an atom in conductors for wiring", "The resistivity of foreign atoms on the Ru site of RuAl", "The resistivity of foreign atoms on the Al site of RuAl", "The resistivity of P paired with a vacancy or a displaced atom in conductors for wiring"], "structures, in r²SCAN": {"crystal": {"primitive vectors, Å": [[2.9836, 0.0, 0.0], [0.0, 2.9836, 0.0], [0.0, 0.0, 2.9836]], "atoms, Å": ["Ru 0 0 0", "Al 1.4918 1.4918 1.4918"], "supercell, in primitive vectors": [[3, 3, 3], [-3, 3, -3], [-3, -3, 3]]}, "P between the sites": {"place in the crystal, Å": [0.0, 1.492, 1.492], "nearest atoms, from there": ["P 0 0 0", "Ru 0 -1.525 -1.525", "Ru 0 -1.525 1.525", "Ru 0 1.525 -1.525", "Ru 0 1.525 1.525", "Al -2.161 0 0", "Al 2.161 0 0", "Al -1.552 0 2.994", "Al -1.552 2.994 0", "Al 1.552 0 2.994", "Al 1.552 0 -2.994", "Al 1.552 2.994 0", "Al 1.552 -2.994 0", "Al -1.552 -2.994 0", "Al -1.552 0 -2.994", "Ru 3.075 -1.552 -1.552", "Ru 3.075 1.552 -1.552", "Ru 3.075 -1.552 1.552", "Ru -3.075 -1.552 -1.552", "Ru -3.075 -1.552 1.552", "Ru -3.075 1.552 -1.552", "Ru -3.075 1.552 1.552", "Ru 3.075 1.552 1.552"]}, "P on the Ru site": {"place in the crystal, Å": [0.0, 0.0, 0.0], "nearest atoms, from there": ["P 0.194 0.194 0.194", "Al -1.522 -1.522 -1.522", "Al 1.531 -1.549 -1.549", "Al -1.549 -1.549 1.531", "Al -1.549 1.531 -1.549", "Al -1.593 1.571 1.571", "Al 1.571 1.571 -1.593", "Al 1.571 -1.593 1.571", "Al 1.631 1.631 1.631", "Ru 2.836 0.016 0.016", "Ru 0.016 0.016 2.836", "Ru 0.016 2.836 0.016", "Ru -2.974 0.004 0.004", "Ru 0.004 0.004 -2.974", "Ru 0.004 -2.974 0.004", "Ru -0.004 -2.969 -2.969", "Ru -2.969 -2.969 -0.004", "Ru -2.969 -0.004 -2.969", "Ru -0.005 2.967 -2.984", "Ru -0.005 -2.984 2.967", "Ru 2.967 -2.984 -0.005", "Ru 2.967 -0.005 -2.984", "Ru -2.984 -0.005 2.967", "Ru -2.984 2.967 -0.005", "Ru 2.991 2.991 -0.005", "Ru 2.991 -0.005 2.991", "Ru -0.005 2.991 2.991"]}, "P on the Al site": {"place in the crystal, Å": [1.492, 1.492, 1.492], "nearest atoms, from there": ["P 0 0 0", "Ru 1.432 -1.432 -1.432", "Ru 1.432 1.432 -1.432", "Ru 1.432 -1.432 1.432", "Ru -1.432 -1.432 -1.432", "Ru -1.432 -1.432 1.432", "Ru -1.432 1.432 -1.432", "Ru -1.432 1.432 1.432", "Ru 1.432 1.432 1.432", "Al 3.066 0 0", "Al -3.066 0 0", "Al 0 0 3.066", "Al 0 0 -3.066", "Al 0 3.066 0", "Al 0 -3.066 0", "Al 0 2.971 -2.971", "Al 0 -2.971 2.971", "Al 0 -2.971 -2.971", "Al 2.971 2.971 0", "Al 2.971 -2.971 0", "Al 2.971 0 2.971", "Al 2.971 0 -2.971", "Al -2.971 0 2.971", "Al -2.971 2.971 0", "Al 0 2.971 2.971", "Al -2.971 -2.971 0", "Al -2.971 0 -2.971"]}, "P on one of Al's sites, near Al on the Ru site": {"place of the site that lost its atom, Å": [0.0, 0.0, 0.0], "nearest atoms, from there": ["Al 0.015 -0.015 -0.015", "Al 1.567 1.565 1.565", "Al -1.565 -1.567 1.565", "Al -1.565 1.565 -1.567", "Al -1.568 1.568 1.568", "Al 1.56 1.637 -1.56", "Al 1.56 -1.56 1.637", "Al -1.637 -1.56 -1.56", "Ru 2.769 -0.067 -0.067", "Ru 0.067 -0.067 -2.769", "Ru 0.067 -2.769 -0.067", "P 1.631 -1.631 -1.631", "Ru -2.894 0.008 0.008", "Ru -0.008 0.008 2.894", "Ru -0.008 2.894 0.008", "Ru 0.059 -2.94 -2.94", "Ru 2.94 -2.94 -0.059", "Ru 2.94 -0.059 -2.94", "Ru -0.006 2.984 -2.993", "Ru -0.006 -2.993 2.984", "Ru 2.993 2.984 0.006", "Ru 2.993 0.006 2.984", "Ru -2.984 -2.993 0.006", "Ru -2.984 0.006 -2.993", "Ru -2.991 0 2.991", "Ru -2.991 2.991 0", "Ru 0 2.991 2.991", "Al 1.489 -4.538 -1.489", "Al 1.489 -1.489 -4.538", "Al 4.538 -1.489 -1.489", "Ru 2.971 -2.971 -2.971"]}}, "run_times": ["r²SCAN relaxation of the perfect crystal in our DFT code (2 atoms): 7 s on 8 vCPUs (AMD EPYC).", "r²SCAN relaxations from several starts, without symmetry, in our DFT code, 4 runs (64 to 65 atoms): 298 to 1,202 s each on 16 vCPUs (AMD EPYC, Intel Xeon).", "r²SCAN search for lower electronic states in our DFT code, 4 runs (64 to 65 atoms): 211 to 678 s each on 16 vCPUs (AMD EPYC, Intel Xeon).", "PBEsol stresses of the perfect crystal, for its volume, in our DFT code (2 atoms): 9 s on 8 vCPUs (AMD EPYC).", "PBEsol search for lower electronic states in our DFT code, 4 runs (64 to 65 atoms): 84 to 212 s each on 16 vCPUs (AMD EPYC, Intel Xeon).", "RPBE stresses of the perfect crystal, for its volume, in our DFT code (2 atoms): 11 s on 8 vCPUs (AMD EPYC).", "RPBE search for lower electronic states in our DFT code, 4 runs (64 to 65 atoms): 146 to 333 s each on 16 vCPUs (AMD EPYC, Intel Xeon).", "r²SCAN relaxation in our DFT code, 4 runs (216 to 217 atoms): 89 to 461 s each on 16 vCPUs (AMD EPYC, Intel Xeon).", "r²SCAN residual resistivity in our DFT code, 10 runs (64 to 217 atoms): 36 to 601 s each on 16 vCPUs (AMD EPYC, Intel Xeon, Intel Xeon 6975P-C).", "PBEsol residual resistivity in our DFT code, 4 runs (216 to 217 atoms): 165 to 410 s each on 16 vCPUs (AMD EPYC, Intel Xeon 6975P-C).", "RPBE residual resistivity in our DFT code, 4 runs (216 to 217 atoms): 243 to 443 s each on 16 vCPUs (AMD EPYC, Intel Xeon, Intel Xeon Platinum 8488C).", "LAK stresses of the perfect crystal, for its volume, in our DFT code (2 atoms): 10 s on 8 vCPUs (AMD EPYC).", "LAK residual resistivity in our DFT code, 4 runs (216 to 217 atoms): 327 to 504 s each on 16 vCPUs (AMD EPYC, Intel Xeon, Intel Xeon 6975P-C, Intel Xeon Platinum 8375C).", "r²SCAN single point on the perfect supercell in our DFT code, 2 runs (64 to 216 atoms): 7 to 19 s each on 16 vCPUs (AMD EPYC).", "PBEsol single point on the perfect supercell in our DFT code (216 atoms): 16 s on 16 vCPUs (AMD EPYC).", "RPBE single point on the perfect supercell in our DFT code (216 atoms): 19 s on 16 vCPUs (AMD EPYC).", "r²SCAN stresses of the perfect crystal, for its volume, in our DFT code (2 atoms): 10 s on 8 vCPUs (AMD EPYC)."]}